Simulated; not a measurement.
{"formula": "LuVO4", "space_group": "I4_1/a", "property": "doping limits", "method": {"name": "r²SCAN supercells of the charged native defects, at one k-point, corrected for their size, and set against HSE06's band edges", "program": "VASP 6.6.1, with our DFT code for the band edges and the permittivity, and pydefect 0.10.1 for the correction", "known_error": "Where two crystals' limits differed by 0.75 eV or more, the one with the lower value had reached the higher measured carrier density in 26 of 26 p-type pairs, mostly against three oxides, and 36 of 47 n-type ones, and in wide gaps the limits can be too hopeful by 0.7 eV or more."}, "notes": ["The limits are from vacancies of Lu, V and O; the vacancy of a whole VO₄ ion; interstitial Lu, V and O; the antisites O on Lu, O on V, Lu on O, V on O, V on Lu and Lu on V. Net charges are in brackets, with any spin. With its electrons paired, each is taken at its usual charges, or, if it has none, at growing charges of both signs, up to one that is too great for it, and beyond 4 only as far as its ions' full charges lead. Unpaired electrons are tried where one of those states has a level for them. A listed state needn't be the defect's stable one anywhere in the gap, and at a high charge may include carriers that the host traps beside it. No molecular ion was calculated as an interstitial. The supercell has 60 atoms, and its images lie 9.6 Å apart. There, at one mean-value k-point, away from Γ, VASP relaxed 96 defect structures with PBEsol, and then, with r²SCAN, each defect's best at each charge that it held. A relaxation stops, often at its first step in the second functional, once it is predicted to gain under 4 meV more in the first or 8 meV in the second, and that gain is counted. One that runs out of steps may have up to 50 meV left. The size correction (after Kumagai and Oba) uses a static permittivity of 12.2 to 17.7 by axis.", "A limit is the Fermi level at which the first of these native defects costs nothing, and says nothing of whether a dopant dissolves or is shallow.", "Aligned by the mean electrostatic potential, HSE06's valence-band top lies 0.71 eV below r²SCAN's, and its conduction-band bottom 0.56 eV above r²SCAN's, whose gap is 2.91 eV with the supercell's settings. HSE06 can make a gap this wide too narrow, and both limits too hopeful. In our tests the limits were up to 0.7 eV too hopeful in main-group oxides and nitrides, and the gaps fell shortest in salts, while those of titanates and a tantalate were about right. The chemical potentials are bounded by the crystal's competing phases, calculated in our DFT code with r²SCAN at 0 K, and by O₂ at 1000 K and 1 bar, with free energies from CODATA and the NIST-JANAF tables. Any lower form of its own formula is ignored.", "The remaining notes are on the crystal's structure and ground state.", "A real form can lie above another if it is made at high pressure or temperature. DFT can also misrank two forms, as r²SCAN puts rutile above anatase, and hcp Co above bcc.", "In our tests on thirteen oxides of pentavalent V, the gap in r²SCAN was from 13% narrower than the measured one to 30% wider, and more often wider."], "caution": "Some of these results are doubtful; see the notes after them.", "values": {"host_band_gap_eV": 4.17, "p_type_limit_above_valence_band_eV": 1.27, "n_type_limit_below_conduction_band_eV": -0.31, "growth_for_these_limits": "the best for each doping", "are_only_lower_bounds": true}, "structure": {"origin_choice": 2, "cell": {"a": 4.97, "c": 10.991}, "sites": [["Lu", "4a", 0, 0.25, 0.125], ["V", "4b", 0, 0.25, 0.625], ["O", "16f", 0.1502, 0.006, 0.2938]], "relaxed_in": "r²SCAN", "starting_structure": "a calculated one from the Materials Project"}, "ground_state": {"method": "r²SCAN", "program": "our DFT code", "energy_above_hull_meV_per_atom": 21, "magnetic_order": "none"}, "notes_on_the_results": {"notes": ["p-type limit: 1.27 eV, counted from the valence-band top into the gap. With the Fermi level there, the O vacancy (2+) and the VO₄ vacancy (3+) cost nothing. This is in the growth that favours p-type doping most, with chemical potentials, counted from the elements at 0 K, of −8.49 eV for Lu, −6.47 eV for V and −1.10 eV for O, in equilibrium with O₂ gas at 1000 K and 1 bar.", "In that growth, with the Fermi level at the valence-band top, the formation energies, in the order in which the donors would pin it, are −2.53 eV for the O vacancy (2+), −3.80 eV for the VO₄ vacancy (3+), −4.17 eV for interstitial V (5+), −3.09 eV for interstitial V (4+, spin 1/2), −4.68 eV for V on O (7+), −3.59 eV for V on O (6+, spin 1/2), −2.45 eV for V on O (5+, spin 1), −2.16 eV for Lu on O (5+), −0.53 eV for V on Lu (2+), −0.82 eV for Lu on O (4+, spin 1/2), −0.48 eV for V on O (4+, spin 3/2), −0.03 eV for V on Lu (3+, spin 1/2), 0.11 eV for the O vacancy (+, spin 1/2), 0.83 eV for interstitial Lu (3+), 1.79 eV for V on O (3+, spin 1), 2.62 eV for Lu on O (3+, spin 1), 0.93 eV for V on Lu (+, spin 1/2), 4.26 eV for O on V (4+, spin 1/2), 2.67 eV for interstitial Lu (2+, spin 1/2), 4.60 eV for O on V (3+, spin 1), 4.34 eV for V on O (2+, spin 1/2), 5.46 eV for Lu on O (2+, spin 1/2), 5.56 eV for O on V (2+, spin 1/2), 6.84 eV for O on Lu (+), 7.35 eV for O on V (+) and 7.44 eV for V on O (+, spin 1). Where a defect costs more at a greater charge, by these energies it never takes that charge with the Fermi level in the gap. Around the O vacancy (2+), its nearest V (at first 1.72 Å away) moves about 0.95 Å outwards.", "n-type limit: −0.31 eV, counted from the conduction-band bottom into the gap, and so inside the band. Only with the Fermi level there would the Lu vacancy (3−) and Lu on V (2−) cost nothing. In a gap this wide, the error in that edge leaves it open whether n-type doping is hindered. This is in the growth that favours n-type doping most, with chemical potentials, counted from the elements at 0 K, of −5.38 eV for Lu, −2.23 eV for V and −2.94 eV for O, in equilibrium with solid V₃O₅ from the Materials Project.", "In that growth, with the Fermi level at the conduction-band bottom, the formation energies, in the order in which the acceptors would pin it, are 0.93 eV for the Lu vacancy (3−), 0.62 eV for Lu on V (2−), 3.90 eV for O on Lu (5−), 4.39 eV for the V vacancy (5−), 2.14 eV for interstitial O (2−), 5.05 eV for O on Lu (4−, spin 1/2), 5.69 eV for the V vacancy (4−, spin 1/2), 8.65 eV for O on V (5−), 5.24 eV for O on Lu (3−), 8.93 eV for O on V (4−, spin 1/2), 9.53 eV for O on V (3−), 3.27 eV for Lu on V (−, spin 1/2), 7.33 eV for O on Lu (2−, spin 1/2), 3.72 eV for interstitial O (−, spin 1/2), 10.76 eV for O on V (2−, spin 1/2), 9.66 eV for O on Lu (−) and 12.68 eV for O on V (−, spin 1). Around the Lu vacancy (3−), its 8 nearest O (at first 2.30 to 2.34 Å away) move about 0.2 Å outwards.", "O on Lu (3+) and O on Lu (2+) are left out, since each doesn't hold that charge here, and takes electrons from the valence band or from distant atoms. Lu on O (+), O on V (7−), O on V (6−), Lu on O (−) and V on O (−) are left out, since each doesn't hold that charge here, and gives electrons to the conduction band or to distant atoms. Whether a defect holds a charge was tested only in PBEsol or r²SCAN, so a state that is left out might be held with the Fermi level between r²SCAN's band edge and HSE06's. The n-type limit lies beyond r²SCAN's own band edge, so such a state could pin the Fermi level sooner. A hole or an electron in a wide orbital that is made of a band's own states is taken to move with that band's edge from r²SCAN to HSE06. The formation energies above include that change, which is 0.71 eV for V on Lu (3+, spin 1/2).", "A self-trapped electron in the perfect crystal, which isn't counted here, costs nothing with the Fermi level 0.50 eV below the conduction-band bottom, so by this method it pins the Fermi level there first.", "The remaining notes are on the crystal's structure and ground state.", "The crystal's relaxation began in space group C2/c with 12 atoms in the primitive cell, and ended within 0.03 Å of the higher symmetry of space group I4_1/a.", "The crystal lies 21 meV per atom above another structure of this formula, a measured one (COD 9013518) in space group I4_1/amd."]}, "run_times": {"this_property": ["Our DFT code, r²SCAN single point (12 atoms, 75 k-points): 6 s on 4 vCPUs (AMD EPYC).", "Our DFT code, HSE06 single point with band energies (12 atoms, 75 k-points, bands at 2 k-points): 39 s on 16 vCPUs (AMD EPYC).", "Our DFT code, r²SCAN single point with band energies (12 atoms, 128 k-points, bands at 4 k-points): 9 s on 4 vCPUs (AMD EPYC).", "Our DFT code, r²SCAN DFPT Γ-point phonons, permittivity and Born charges with their ground state (12 atoms, 128 k-points, further k-points of its own for the field's response): 24 s on 16 vCPUs (AMD EPYC).", "pydefect, finite-size charge corrections, 151 runs: 2 to 4 s each on 4 vCPUs, summing to 6.2 min.", "Its runs, timed or not, include those on the perfect crystal, and any on an element, but not those behind its hull of competing phases."]}}